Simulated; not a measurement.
{"formula": "Co2TiGa", "space_group": "P4/mmm", "property": "plasma frequency and Fermi velocity", "method": {"name": "r²SCAN", "program": "The DFT code and BoltzTraP2 26.3.1", "known_error": "In our tests on 28 metals, its plasma frequencies missed the measured ones by 13% in the median and were mostly too high, most of all in the magnets Fe and FeSn, at 1.7 and 2.6 times the measured."}, "notes": ["BoltzTraP2 interpolated the bands from 360 irreducible k-points. The sums over the Fermi surface are at 300 K, without spin–orbit coupling. The plasma frequency is Drude's, unscreened. All electrons are taken to have one mean free path λ, which isn't calculated. Correlations that make electrons heavier are left out.", "These are the figures of the magnetic order that is given, and can change much with that order.", "The remaining notes are on the crystal's structure and ground state.", "r²SCAN puts the magnetic metals Cr, Fe and Co too low in energy beside many of their compounds, so one that has been made can seem unstable, most of all where that element is among its competing phases.", "r²SCAN can give a metal moments that are too large, or that the real one lacks, and can choose the wrong order."], "structure": {"cell": {"a": 4.069, "c": 2.969}, "sites": [["Co", "2e", 0, 0.5, 0.5], ["Ti", "1a", 0, 0, 0], ["Ga", "1c", 0.5, 0.5, 0]], "relaxed_in": "r²SCAN", "starting_structure": "a calculated one from the Open Quantum Materials Database"}, "values": {"plasma_frequency_eV": 3.53, "rms_fermi_velocity_1e5_m_per_s": 4.66, "resistivity_times_mean_free_path_1e-16_ohm_m2": 19.2, "lowest_plasma_frequency_eV": 3.49, "highest_plasma_frequency_eV": 3.55, "resistivity_times_mean_free_path_along_best_axis_1e-16_ohm_m2": 18.7, "resistivity_times_mean_free_path_along_worst_axis_1e-16_ohm_m2": 19.4, "spin_polarisation_of_current_percent": 97}, "ground_state": {"method": "r²SCAN", "program": "dft", "energy_above_hull_meV_per_atom": 127, "magnetic_order": "ferromagnetic"}, "notes_on_the_results": {"notes": ["The plasma frequency is 3.55 eV in the ab plane and 3.49 along c, with a root mean square of 3.53.", "The resistivity times λ is 19.4 × 10⁻¹⁶ Ω m² in the ab plane and 18.7 along c, with a harmonic mean of 19.2.", "The mean plasma frequency is 3.50 eV for the majority spin and 0.45 eV for the minority spin, which add in squares. In these sums the two spins have 0.27 and 0.00 states per eV and atom. With one relaxation time, the current's spin polarisation is 97%, in favour of the majority spin.", "The remaining notes are on the crystal's structure and ground state.", "The crystal lies 127 meV per atom above another structure of this formula, a measured one (COD 1525031) in space group Fm-3m."]}, "run_times": {"this_property": ["r²SCAN single point with band energies (4 atoms, 4,096 k-points, bands at 150 k-points, spin-polarised): 57 s on 4 vCPUs (Intel Xeon).", "r²SCAN single point with band energies, 2 runs (4 atoms, 4,096 k-points, spin-polarised): 12 s (bands at 320 k-points) and 15 s (bands at 360 k-points) on 16 vCPUs (Intel Xeon).", "BoltzTraP2, band interpolation and Boltzmann transport, 2 runs (4 atoms, 6 bands): 7 s (150 irreducible k-points) and 7 s (360 irreducible k-points) on 4 vCPUs (AMD EPYC).", "Together these used 12 vCPU-minutes."]}}